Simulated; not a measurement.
{"formula": "GaV4Se8", "space_group": "F-43m", "property": "relaxed structure and ground state", "method": {"name": "r²SCAN", "program": "VASP 6.6.1", "in_general": "The crystal is relaxed with density functional theory in VASP, a plane-wave PAW code, using r²SCAN, a meta-GGA functional, with spin. DFT starts from a learned potential's guess (PET-MAD or PET-OMat) where that lies near the starting structure, and from the starting structure too where the guess goes far. A few collinear magnetic orders are tried wherever a moment survives, and the relaxation keeps the starting symmetry unless such an order lowers it. All this is at 0 K, for perfectly ordered crystals, without zero-point energy, spin–orbit coupling, a Hubbard U or long-range dispersion forces. VASP gives the energies, forces and stresses, and our own optimiser moves the atoms and the cell, with the stress corrected for the finite cutoff.", "caveats": ["In our tests r²SCAN made most magnetic metals' net moments too large, a few by over half. A weak moment can be several times too large, and even a large one may not be real.", "The ground state's runs didn't search the filling of the open d or f shell, so a state of lower energy, perhaps with a gap, may have been missed."]}, "notes": ["In our tests r²SCAN made most magnetic metals' net moments too large, a few by over half. A weak moment can be several times too large, and even a large one may not be real."], "caution": "Some of these results are doubtful; see the notes after them.", "structure": {"cell": {"a": 10.202}, "sites": [["Ga", "4a", 0, 0, 0], ["V", "16e", 0.396, 0.396, 0.396], ["Se", "16e", 0.1365, 0.1365, 0.1365], ["Se", "16e", 0.6307, 0.6307, 0.6307]], "relaxed_in": "r²SCAN", "starting_structure": "a measured one from the Crystallography Open Database", "before_relaxation": {"space_group": "F-43m", "cell": {"a": 10.135}, "sites": [["Ga", "4a", 0, 0, 0], ["V", "16e", 0.3966, 0.3966, 0.3966], ["Se", "16e", 0.1363, 0.1363, 0.1363], ["Se", "16e", 0.6322, 0.6322, 0.6322]]}}, "values": {"volume_Å3_per_atom": 20.42, "density_g_per_cm3": 5.66, "formation_energy_eV_per_atom": -0.921, "cohesive_energy_eV_per_atom": 4.13, "band_gap_eV": 0.0, "magnetic_order": "ferromagnetic", "net_spin_moment_μB_per_formula_unit": 5.0, "largest_atomic_spin_moment_μB": 1.28}, "measured": ["Measured at an unlisted temperature: a = 10.135 Å (Haeuseler et al., International Journal of Inorganic Materials 3, 409, 2001; COD 1526225). The relaxed volume is 2.0% larger. In the measured cell, the relaxed fractional coordinates put every atom within 0.03 Å of its measured place."], "notes_on_the_results": {"notes": ["Relaxed GaV₄Se₈: space group F-43m, 13 atoms in the primitive cell, 20.42 Å³ per atom, 5.66 g/cm³", "Neighbours: Ga has 4 Se at 2.41 Å [GaSe₄ tetrahedron]. V has 6 Se (3 at 2.43 and 3 at 2.69 Å) and 3 V at 3.00 Å [VSe₆ octahedron, uneven bonds, angles 75 to 102°]. Se1 has 1 Ga at 2.41 Å and 3 V at 2.69 Å. Se2 has 3 V at 2.43 Å.", "Formation energy: −0.921 eV per atom, from α-Ga (space group Cmce), bcc V (space group Im-3m) and trigonal Se (space group P3_121).", "Magnetism: ferromagnetic, with a net moment of 5.00 μB per formula unit (μ₀M = 0.220 T). The moments within atomic spheres, whose radii are about 0.4 of each atom's shortest bond and so grow with it, are V 1.28, Se1 −0.07, Se2 −0.13 μB.", "This is the lowest state found from six collinear starts. On the structure relaxed from parallel spins, rougher runs with fewer k-points give the states these energies in meV per V, by the share of V–V pairs that are opposed: parallel, 0; none at 3.00 Å, 2/3 at 4.21 Å and 2/3 at 6.28 Å, +11.4; 2/3 at 3.00 Å, none at 4.21 Å and 2/3 at 6.28 Å, +101; 2/3 at 3.00 Å, 2/3 at 4.21 Å and 2/3 at 6.28 Å, +115. With the full k-points, and relaxed only where that promised a gain, the best other state lies 11.1 meV per V higher. The list leaves out further states, from +117 up.", "The V ions lie on a symmetry axis with their d level partly filled, and no run started from a Jahn–Teller distortion that alternates from ion to ion. So r²SCAN could have missed a gap that needs such a distortion, or an order of the orbitals or charges.", "Band gap (r²SCAN): none, or under 0.05 eV, as the valence and conduction bands touch or nearly do. They are at most 0.02 eV apart, and the search goes no further. The density of states at the Fermi level, averaged over about 0.1 eV, is 0.06 per eV per atom. Its spin polarisation is 70%, in favour of the minority spin. It is a half-metal: the majority spin has a gap of 1.05 eV, with the Fermi level 0.87 eV above the gap's lower edge. But the average reaches an edge of that gap, so the polarisation isn't a half-metal's 100% in the other spin, and the crystal may only be near one."]}, "run_times": {"this_calculation": ["VASP, r²SCAN single point, 5 runs (13 atoms, light settings): from 6.3 min (3×3×3 k-mesh, spin-polarised) to 27 min (5×5×5 k-mesh, spin-polarised) on 4 vCPUs (AMD EPYC), summing to 75 min.", "VASP, r²SCAN single point, 7 runs (spin-polarised): from 11 min (26 atoms, 54 k-points, light settings) to 41 min (26 atoms, 108 k-points) on 16 vCPUs (AMD EPYC), summing to 3.0 h.", "The learned potential PET-OMat, finite-difference Hessian to precondition DFT's relaxation, 3 runs: from 12 s (13 atoms) to 14 s (26 atoms) on 4 vCPUs (AMD EPYC), summing to 40 s.", "VASP, r²SCAN relaxation, 3 runs (spin-polarised): from 9.7 min (13 atoms, 5×5×5 k-mesh, 4 steps) to 1.9 h (26 atoms, 36 k-points, 8 steps) on 16 vCPUs, summing to 3.3 h.", "VASP, r²SCAN single point with band energies (13 atoms, 6×6×6 k-mesh, bands at 91 k-points, spin-polarised): 22 min on 16 vCPUs (AMD EPYC).", "Together these used 112 vCPU-hours."]}}